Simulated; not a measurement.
{"formula": "Sc4Mg", "space_group": "I4/mmm", "property": "magnetic ground state among collinear orders", "method": {"name": "r²SCAN", "program": "dft", "known_error": "On metals with no moment on V to Ni or in an f shell in our tests, it told rightly whether a magnet has a net moment or is an antiferromagnet in 4 of 7, gave moments to 7 of 18 that have no magnetic order, and made weak magnets' moments several times too large. Its competing phases and elements may have used any of our builds. Put on one zero, their energies agreed within 0.13 meV per atom in nine of ten, but about one magnetic run in fifty ended in another state."}, "notes": ["The moments are spins alone, and a site's is that within a sphere whose radius is about 0.4 of its atom's shortest bond.", "A label such as Sc1 counts that element's sites, in the structure's order.", "The polarisation is averaged over about 0.1 eV.", "r²SCAN can give a metal moments that are too large, or that the real one lacks, and can choose the wrong order."], "caution": "Some of these results are doubtful; see the notes after them.", "structure": {"cell": {"a": 3.317, "c": 22.428}, "sites": [["Sc", "4e", 0, 0, 0.197], ["Sc", "4e", 0, 0, 0.4027], ["Mg", "2a", 0, 0, 0]], "relaxed_in": "r²SCAN", "starting_structure": "a calculated one from the Alexandria database"}, "values": {"magnetic_order": "ferromagnetic", "kind_of_order_is_decided_in_this_method": false, "net_moment_μB_per_formula_unit": 2.7, "magnetisation_T": 0.26, "site_moments_μB": {"Sc1": 0.56, "Sc2": 0.35}, "spin_polarisation_at_fermi_level_percent": 1, "list_of_orders": [{"order": "parallel spins", "energy_meV_per_magnetic_atom": 0}, {"order": "spins opposed in none of the Sc2–Sc2 pairs at 3.32 Å, none of the Sc1–Sc1 pairs at 3.34 Å, all of the Sc2–Sc2 pairs at 4.36 Å and none of the Sc1–Sc2 pairs at 4.61 Å", "energy_meV_per_magnetic_atom": 1.9}, {"order": "spins opposed in none of the Sc2–Sc2 pairs at 3.32 Å, all at 4.36 Å and all of the Sc1–Sc2 pairs at 4.61 Å (0.5 μB on only 3/4 of the Sc)", "energy_meV_per_magnetic_atom": 5.8}]}, "ground_state": {"method": "r²SCAN", "program": "dft", "energy_above_hull_meV_per_atom": 27}, "notes_on_the_results": {"notes": ["By their coarse meshes of k-points, the list's energies can be several meV off.", "The magnetic order is undecided, since the lowest states are too close to rank with confidence. One of them has a net moment of 0.8 μB per formula unit, and the values are for another.", "This is the lowest state found from 19 collinear starts. The list's distances and energies, per Sc, are from rougher runs with fewer k-points, on the structure relaxed from parallel spins. With the two compared states relaxed and with the full k-points, the best other state (spins opposed in none of the Sc2–Sc2 pairs at 3.32 Å, all at 4.36 Å and all of Sc1–Sc2 at 4.61 Å) lies 1.3 meV per Sc higher. The list leaves out further states, from +7.0 up."]}}